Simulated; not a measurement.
{"formula": "ScZrIn2", "space_group": "Cmmm", "property": "Bader charges", "method": {"name": "r²SCAN, with Bader's analysis of the density", "program": "our DFT code", "known_error": "In our tests on over 100 crystals, our DFT code's and VASP's mean charges of an element differed by 0.01 e in the median, and by about 0.3 e at most, in perchlorates, where our DFT code's match a calculation with all the electrons."}, "notes": ["A Bader charge is not an oxidation state: in a salt it's usually smaller, and in an alloy it also counts how the atoms share the space.", "Our own script averages the atoms' charges, and gives any maximum of the density on a bond between two like atoms of a non-metal or metalloid to those atoms.", "Electrons between the atoms, as in an electride, count as an atom's unless the density has a maximum there.", "The remaining notes are on the crystal's structure and ground state.", "r²SCAN can give a metal moments that are too large, or that the real one lacks, and can choose the wrong order."], "caution": "The crystal's structure or ground state is in some doubt; see the notes after the results.", "structure": {"cell": {"a": 6.345, "b": 8.845, "c": 3.15}, "sites": [["Sc", "2a", 0, 0, 0], ["Zr", "2b", 0.5, 0, 0], ["In", "4f", 0.25, 0.25, 0.5]], "relaxed_in": "r²SCAN", "starting_structure": "a calculated one from the Alexandria database"}, "values": {"mean_charges_e": {"Sc": 1.25, "Zr": 0.84, "In": -1.05}, "mean_basin_volumes_Å3": {"Sc": 13.6, "Zr": 19.1, "In": 27.9}}, "ground_state": {"method": "r²SCAN", "program": "our DFT code", "energy_above_hull_meV_per_atom": 10, "magnetic_order": "antiferromagnetic", "kind_of_order_is_decided_in_this_method": false}, "notes_on_the_results": {"notes": ["The remaining notes are on the crystal's structure and ground state.", "Another structure of this formula, one from Alexandria in space group P4/mmm, lies 8 meV per atom below the crystal.", "The magnetic order is undecided, since the lowest states are too close to rank with confidence."]}, "run_times": {"this_property": ["Our DFT code, r²SCAN single point with Bader charges (16 atoms, 612 k-points, spin-polarised): 3.0 min on 16 vCPUs (AMD EPYC)."]}}